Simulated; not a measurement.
{"formula": "Sr2CaV2O8", "space_group": "R-3m", "property": "band gap under pressure", "method": {"name": "r²SCAN, from cells of slightly less and more volume with the shape and atoms relaxed, at 0 K", "program": "dft", "known_error": "In our tests of r²SCAN on nine mostly stiff crystals without moments, the gap's dE/d ln V was on average 1.0 eV from the measured one and its dE/dP 7 meV per GPa, though a soft crystal's error per GPa can be many times that."}, "notes": ["The remaining notes are on the crystal's structure and ground state.", "In our tests on thirteen oxides of pentavalent V, the gap in r²SCAN was from 13% narrower than the measured one to 30% wider, and more often wider."], "caution": "Some of these results are doubtful; see the notes after them.", "structure": {"cell": {"a": 5.592, "c": 19.776}, "sites": [["Sr", "6c", 0, 0, 0.1997], ["Ca", "3a", 0, 0, 0], ["V", "6c", 0, 0, 0.4033], ["O", "6c", 0, 0, 0.3187], ["O", "18h", 0.1657, 0.8343, 0.0982]], "relaxed_in": "r²SCAN", "starting_structure": "a calculated one from the Open Quantum Materials Database"}, "values": {"gap_slope_with_pressure_meV_per_GPa": 9.9, "gap_slope_with_log_volume_eV": -0.9, "least_direct_gap_slope_with_log_volume_eV": -1.23, "hydrostatic_bulk_modulus_GPa": 90.7}, "ground_state": {"method": "r²SCAN", "program": "dft", "energy_above_hull_meV_per_atom": 18, "band_gap_eV": 4.07, "magnetic_order": "none"}, "notes_on_the_results": {"notes": ["With 2% less and more volume (steps of 0.02 in ln V), and the shape and atoms relaxed, the pressure changes by +1.89 and −1.73 GPa, which is a bulk modulus of 90.7 GPa. Each 1% of volume changes a by 0.44% and c by 0.12%.", "The r²SCAN gap changes by +18 meV when squeezed and by −18 meV when stretched, so dE/d ln V is −0.90 eV and dE/dP is 9.9 meV per GPa.", "The least direct gap changes by +24 meV when squeezed and by −25 meV when stretched, so its dE/d ln V is −1.23 eV and its dE/dP is 13.6 meV per GPa.", "A slope of under 1 eV in the volume is within the method's error, so even its sign is unsure."]}, "run_times": {"this_property": ["r²SCAN relaxation in a fixed cell, 5 runs (13 atoms, 245 k-points): from 6 s (1 step) to 11 s (5 steps) on 16 vCPUs (AMD EPYC), summing to 43 s.", "r²SCAN single point with band energies, 3 runs (13 atoms, 4×4×4 k-mesh): from 9 s (bands at 22 k-points) to 13 s (bands at 30 k-points) on 4 vCPUs (AMD EPYC), summing to 34 s.", "Together these used 14 vCPU-minutes."]}}